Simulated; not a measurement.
{"formula": "CuAlW2O8", "space_group": "P2/c", "property": "Bader charges", "method": {"name": "r²SCAN, with Bader's analysis of the density", "program": "our DFT code", "known_error": "In our tests on over 100 crystals, our DFT code's and VASP's mean charges of an element differed by 0.01 e in the median, and by about 0.3 e at most, in perchlorates, where our DFT code's match a calculation with all the electrons."}, "notes": ["Sites are numbered by element in the order of the structure's list, and are given only where an element's atoms differ by 0.05 e or more.", "A Bader charge is not an oxidation state: in a salt it's usually smaller, and in an alloy it also counts how the atoms share the space.", "Our own script averages the atoms' charges, and gives any maximum of the density on a bond between two like atoms of a non-metal or metalloid to those atoms.", "The values leave out spin–orbit coupling.", "The remaining notes are on the crystal's structure and ground state.", "r²SCAN binds monovalent Cu in oxides too weakly against divalent Cu and the metal, by about 0.1 eV for each Cu atom in our test against measurement. So it makes Cu₂O unstable against CuO and Cu, though the real one is stable.", "r²SCAN puts Cu's and Ag's filled d levels too high, so such a compound's gap is typically 0.8 to 1.5 eV too narrow, and can close."], "structure": {"cell": {"a": 4.919, "b": 5.613, "c": 10.245, "beta": 118.39}, "sites": [["Cu", "2e", 0, 0.1536, 0.25], ["Al", "2f", 0.5, 0.8307, 0.25], ["W", "4g", 0.2629, 0.3211, 0.006], ["O", "4g", 0.1929, 0.3865, 0.6111], ["O", "4g", 0.2469, 0.0948, 0.1272], ["O", "4g", 0.2894, 0.1475, 0.8626], ["O", "4g", 0.3213, 0.3861, 0.3845]], "relaxed_in": "r²SCAN", "starting_structure": "a calculated one from the Materials Project"}, "values": {"mean_charges_e": {"Cu": 1.04, "Al": 2.6, "W": 3.05, "O": -1.22}, "charges_of_unlike_sites_e": {"O1": -1.33, "O2": -1.19, "O3": -1.22, "O4": -1.13}, "mean_basin_volumes_Å3": {"Cu": 9.5, "Al": 3.3, "W": 9.0, "O": 11.7}}, "ground_state": {"method": "r²SCAN", "program": "our DFT code", "energy_above_hull_meV_per_atom": 37, "magnetic_order": "none"}, "run_times": {"this_property": ["Our DFT code, r²SCAN single point with Bader charges (24 atoms, 150 k-points): 16 s on 16 vCPUs (AMD EPYC)."]}}